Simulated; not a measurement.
{"formula": "W2P3", "space_group": "C2/m", "property": "optical response and colour of a metal", "method": {"name": "r²SCAN", "program": "dft", "known_error": "In our tests on 21 metals, its reflectance near 633 nm missed the measured one by 4 percentage points in the median, but by 19 to 28 in copper, TiN and AuAl₂, and in an earlier test by 38 in VN."}, "notes": ["The spectrum is that of independent particles, without local fields or spin–orbit coupling. The free electrons' damping isn't calculated, but taken as 0.1 eV. The transitions between bands are smeared by 0.1 eV, and their lifetimes, which would smooth peaks and dips, are left out.", "A reflectance is a flat surface's at normal incidence, and the colour is that of its mirror reflection in daylight. They and ε are means over polarisations. The film is free-standing and has that mean ε, and the sunlight is AM1.5G. The sphere is far smaller than the wavelength, and a value for a range is a mean over photon energy. The dip is the lowest clear local minimum from 390 to 750 nm, and its place is only rough.", "The lowest plasmon is taken as the first energy at which ε₁ rises through zero with an ε₂ under 2, or under 5 if that zero is sharp. The strongest peak of energy loss can lie far higher. Over 8 eV ε₁ often grazes zero, so the plasmon can be many eV wide, and another zero could have counted. Its energy hasn't been tested against measurement."], "values": {"unscreened_plasma_energy_of_free_electrons_eV": 2.89, "least_unscreened_plasma_energy_over_polarisations_eV": 2.1, "polarisation_of_plasmon_and_onset": "in the direction in which the crystal conducts best", "lowest_plasmon_eV": 22.67, "interband_onset_eV": null, "reflectance_percent": {"450 nm": 41, "550 nm": 44, "633 nm": 45, "650 nm": 46}, "permittivity_at_633_nm": {"ε1": 8.2, "ε2": 16}, "dip_in_reflectance": {"wavelength_nm": 470, "reflectance_percent": 40}, "interband_ε2": {"0.5 eV": 36, "0.75 eV": 33, "1 eV": 20, "1.25 eV": 17, "1.5 eV": 21, "2 eV": 16, "3 eV": 13, "5 eV": 15}, "colour_CIELAB": {"L*": 72, "a*": 0, "b*": 4, "C*": 4}, "sunlight_absorbed_by_an_opaque_piece_percent": 52, "daylight_through_a_10_nm_film_percent": 29, "width_of_hyperbolic_range_eV": 0.0, "absorption_of_a_small_sphere_in_water_um2_per_um3": {"400 to 700 nm": 11, "700 to 1350 nm": 5.2}, "mean_interband_ε2_from_800_to_2500_nm": 25}, "structure": {"cell": {"a": 12.721, "b": 3.218, "c": 9.255, "beta": 124.77}, "sites": [["W", "4i", 0.146, 0, 0.3628], ["W", "4i", 0.2497, 0, 0.132], ["P", "4i", 0.0903, 0, 0.8171], ["P", "4i", 0.375, 0, 0.459], ["P", "4i", 0.4011, 0, 0.8767]], "relaxed_in": "r²SCAN", "starting_structure": "a calculated one from the Alexandria database"}, "ground_state": {"method": "r²SCAN", "program": "dft", "energy_above_hull_meV_per_atom": 24, "magnetic_order": "none"}, "notes_on_the_results": {"notes": ["The free electrons' plasma energy is 2.89 eV (3.9 at 47° from a, 2.4 at 12° from c and 2.1 along b). The plasmon is given for light polarised in the direction in which the crystal conducts best. That polarisation's ε₁ first rises through zero at 1.05 eV, but with an ε₂ of 15 that is too damped to count as a plasmon. The lowest zero that is sharp, or has little loss, is the plasmon at 22.67 eV.", "Up to 8 eV, the mean ε₂ of the transitions between bands has a local peak of 16 at 5.5 eV. For light polarised in the direction in which the crystal conducts best, the ε₂ of the transitions between bands is already over 1 at 0.3 eV, the lowest energy that is looked at, so no onset is given. A clear window, in which it stays under 1 just above the plasmon, is looked for only where the plasmon lies under 5 eV.", "At 633 nm, depending on the polarisation, the reflectance runs from 43 to 48%, a contrast of 5 points.", "The absorption of a small sphere of it in water has no strong, clear peak between 0.5 and 5 eV, but rises to 27 μm² per μm³ by 5 eV. The sphere's plasmon needs ε₁ near −3.5 and a small ε₂.", "From 5.47 eV to 6.57 eV, ε₁ is negative for one polarisation and positive for another, and that is the widest of several such stretches. But to count as hyperbolic it has to be larger in size than ε₂ in both, and no such range is 0.05 eV wide. Within that stretch it comes nearest at 5.84 eV, where ε is −2.7 + 13i along b and 4.6 + 15i perpendicular to the bc plane."]}, "run_times": {"this_property": ["r²SCAN single point with independent-particle optics (10 atoms, 432 k-points, 112 bands, k·p interpolation between the k-points): 32 s on 16 vCPUs (AMD EPYC)."]}}